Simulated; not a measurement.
{"formula": "Ba4Pd3Zn", "space_group": "Pmm2", "property": "plasma frequency and Fermi velocity", "method": {"name": "r²SCAN", "program": "The DFT code and BoltzTraP2 26.3.1", "known_error": "In our tests on 28 metals, its plasma frequencies missed the measured ones by 13% in the median and were mostly too high, most of all in the magnets Fe and FeSn, at 1.7 and 2.6 times the measured."}, "notes": ["BoltzTraP2 interpolated the bands from 384 irreducible k-points. The sums over the Fermi surface are at 300 K, without spin–orbit coupling. The plasma frequency is Drude's, unscreened. All electrons are taken to have one mean free path λ, which isn't calculated. Correlations that make electrons heavier are left out."], "structure": {"cell": {"a": 4.516, "b": 4.667, "c": 12.186}, "sites": [["Ba", "1a", 0, 0, 0], ["Ba", "1b", 0, 0.5, 0.2931], ["Ba", "1c", 0.5, 0, 0.5118], ["Ba", "1d", 0.5, 0.5, 0.77], ["Pd", "1a", 0, 0, 0.7122], ["Pd", "1b", 0, 0.5, 0.5684], ["Pd", "1c", 0.5, 0, 0.1911], ["Zn", "1d", 0.5, 0.5, 0.0919]], "relaxed_in": "r²SCAN", "starting_structure": "a calculated one from the Alexandria database"}, "values": {"plasma_frequency_eV": 2.55, "rms_fermi_velocity_1e5_m_per_s": 3.82, "resistivity_times_mean_free_path_1e-16_ohm_m2": 32.6, "lowest_plasma_frequency_eV": 2.01, "highest_plasma_frequency_eV": 3.05, "resistivity_times_mean_free_path_along_best_axis_1e-16_ohm_m2": 25.8, "resistivity_times_mean_free_path_along_worst_axis_1e-16_ohm_m2": 41.3}, "ground_state": {"method": "r²SCAN", "program": "dft", "energy_above_hull_meV_per_atom": 31, "magnetic_order": "none"}, "notes_on_the_results": {"notes": ["The plasma frequency is 3.05 eV along b, 2.49 along a and 2.01 along c, with a root mean square of 2.55. On their own k-mesh, these sums have 0.55 states per eV and atom at the Fermi level.", "The resistivity times λ is 25.8 × 10⁻¹⁶ Ω m² along b, 34.4 along a and 41.3 along c, with a harmonic mean of 32.6."]}, "run_times": {"this_property": ["r²SCAN single point with band energies (8 atoms, 196 k-points, bands at 64 k-points): 34 s on 4 vCPUs (AMD EPYC).", "r²SCAN single point with band energies, 4 runs (8 atoms, 196 k-points): from 16 s (bands at 150 k-points) to 25 s (bands at 320 k-points) on 16 vCPUs (AMD EPYC), summing to 83 s.", "BoltzTraP2, band interpolation and Boltzmann transport, 3 runs (8 atoms): from 3 s (5 bands, 64 irreducible k-points) to 4 s (6 bands, 384 irreducible k-points) on 4 vCPUs, summing to 10 s.", "Together these used 25 vCPU-minutes."]}}